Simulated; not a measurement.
{"material": "P6₃/mmc Re(0001) on P6₃/mmc Hf₂S(0001)", "family": "joints between two conductors", "design": {"substrate": "Hf2S", "film": "Re", "fit": 1}, "method": "One abrupt interface between two stoichiometric slabs in vacuum, at 0 K, with the film strained to the substrate. Indices are on the axes of each space group's standard setting. Each crystal was relaxed beforehand in r²SCAN+rVV10 in VASP. The learned potential PET-MAD ranked its faces and endings, and with D3 chose the arrangement, and but for magnetic metals and some other magnets set the film's thinning and inner displacements and each slab's far face, which DFT holds as they are. r²SCAN+rVV10 in our DFT code (PAW, 480 eV, dipole correction) relaxed up to 6 Å on each side of the interface, and the same atoms of each slab alone, for up to three pairs of endings. The values are those of the pair with the highest work of separation less the cost of its two cuts, which is the potential's less what the bare slabs gain in DFT.", "check_against_measurements": {"summary": "The works were compared with published values for 30 pairs. The 6 pairs of solid elements, whose values rest on estimated surface energies, were 0.27 J/m² off (root mean square), but the 24 of a metal on a carbide, nitride or boride, mostly measured as liquid drops and then raised by 28% (the median by which the solid metals' calculated surface energies exceed their liquids' measured surface tensions), were 1.3 J/m² too high on average, and their differences hardly beat predicting none (1.15 against 1.26 J/m²). The work functions of 41 faces, nearly all of elements, were 0.31 eV off, and 0.11 eV too low on average. Works between other compounds, and the distance, are unchecked. About a fifth of the library was added after this comparison: most of its magnets, ordered alloys and semimetals, every crystal of over 24 atoms, and those with Pr, Nd or a noble gas.", "properties": {"work of separation": {"bar": "missed, with an error in a change of 1.18 J/m², against a bar of 0.45 and 1.44 for predicting no change", "least_change_taken_as_resolved": "1.45 J/m²"}, "contact potential": {"bar": "missed, with an error in a change of 0.41 eV, against a bar of 0.30 and 0.82 for predicting no change", "least_change_taken_as_resolved": "0.45 eV"}}}, "warnings": ["Nothing tests how far the two crystals would react in time, or whether this interface could be grown. Other faces, endings or oxygen contents can give very different values."], "substrate": {"formula": "Hf2S", "space_group": "P6_3/mmc", "lattice_lengths_A": [3.366, 3.366, 11.71], "face": "(0001)", "cells_in_the_ending": 1, "outer_planes_before_relaxing": "Hf, Hf at 2.3 Å", "on_the_relaxed_bare_face": "each element's outermost atom lies at a depth of 0.0 Å for Hf and 4.1 Å for S", "bare_work_function_eV": 4.49}, "film": {"formula": "Re", "space_group": "P6_3/mmc", "lattice_lengths_A": [2.751, 2.751, 4.448], "face": "(0001)", "cells_in_the_ending": 1, "outer_planes_before_relaxing": "Re, Re at 2.2 Å", "note": "The lattice lengths are the unstrained crystal's, and the bare levels the strained film's.", "bare_work_function_eV": 4.96}, "fit": "13 cells of Re(0001) on 9 of Hf₂S(0001), with [52-70] along [11-20], in 88.3 Å² and 132 atoms; the film is strained by +1.8% and +1.8% in the plane and −1.1% along its normal", "values": {"work_of_separation_J_per_m2": 4.95, "shortest_distance_across_A": 2.58, "contact_potential_eV": 0.47}, "standard_errors": {}, "definitions": {"work_of_separation_J_per_m2": "The energy to part the interface into two relaxed slabs, with the film still strained.", "shortest_distance_across_A": "The shortest distance between an atom of the substrate and one of the film.", "contact_potential_eV": "The film's work function less the substrate's, on the bare faces that join."}, "search": ["the learned potential PET-MAD, with D3's dispersion, relaxed 32 placings of 2 pairs of endings, and has a work of separation of 5.30 J/m² for this one", "Hf₂S ends, before relaxing and in one cell of its face, in Hf, Hf at 2.3 Å", "Re ends, before relaxing and in one cell of its face, in Re, Re at 2.2 Å"], "other_endings": [], "bonding": "shortest distance across 2.58 Å (Re–Hf, the film's atom first); contacts within 1.17 times their covalent radii and 0.7 Å of both atoms' shortest: Re–Hf 32.8 per nm² at 2.58–3.36 Å", "structure": {"cell_A": [[10.097, 0.0, 0.0], [-5.049, 8.744, 0.0], [0.0, 0.0, 38.4]], "symbols": "S Hf Hf S Hf Hf S Hf Hf S Hf Hf S Hf Hf S Hf Hf S Hf Hf S Hf Hf S Hf Hf S Hf Hf S Hf Hf S Hf Hf S Hf Hf S Hf Hf S Hf Hf S Hf Hf S Hf Hf S Hf Hf Re Re Re Re Re Re Re Re Re Re Re Re Re Re Re Re Re Re Re Re Re Re Re Re Re Re Re Re Re Re Re Re Re Re Re Re Re Re Re Re Re Re Re Re Re Re Re Re Re Re Re Re Re Re Re Re Re Re Re Re Re Re Re Re Re Re Re Re Re Re Re Re Re Re Re Re Re Re", "substrate_atoms": 54, "positions_from_the_learned_potential_A": [[5.05, 8.74, 7.63], [0.0, 1.94, 9.17], [1.68, 0.97, 11.58], [-0.0, 0.01, 13.34], [1.68, 1.0, 15.07], [-0.09, 1.85, 17.5], [8.41, 2.91, 7.63], [-1.68, 4.86, 9.17], [-0.0, 3.89, 11.58], [-1.68, 2.92, 13.36], [-0.01, 3.89, 15.12], [-1.69, 4.86, 17.61], [6.73, 5.83, 7.63], [-3.36, 7.77, 9.17], [-1.68, 6.8, 11.58], [-3.36, 5.83, 13.36], [-1.68, 6.8, 15.12], [-3.33, 7.91, 17.5], [-1.68, 8.74, 7.63], [3.37, 1.94, 9.17], [5.05, 0.97, 11.58], [-1.69, 8.74, 13.35], [5.04, 0.96, 15.07], [3.37, 1.94, 17.53], [1.68, 2.91, 7.63], [1.68, 4.86, 9.17], [3.37, 3.89, 11.58], [1.68, 2.93, 13.35], [3.39, 3.88, 15.07], [1.78, 4.76, 17.5], [-0.0, 5.83, 7.63], [0.0, 7.77, 9.17], [1.68, 6.8, 11.58], [-0.0, 5.83, 13.36], [1.71, 6.78, 15.08], [0.14, 7.74, 17.5], [1.68, 8.74, 7.63], [6.73, 1.94, 9.17], [8.41, 0.97, 11.58], [1.68, 8.74, 13.34], [8.39, 0.96, 15.08], [6.61, 1.92, 17.5], [5.05, 2.91, 7.63], [5.05, 4.86, 9.17], [6.73, 3.89, 11.58], [5.06, 2.91, 13.35], [6.74, 3.89, 15.12], [5.01, 4.99, 17.5], [3.36, 5.83, 7.63], [3.37, 7.77, 9.17], [5.05, 6.8, 11.58], [3.38, 5.83, 13.34], [5.06, 6.83, 15.08], [3.37, 7.77, 17.5], [-2.06, 6.44, 30.77], [-3.62, 6.89, 28.7], [-2.06, 6.44, 26.45], [-3.65, 6.88, 24.28], [-2.08, 6.49, 22.17], [-3.73, 6.7, 19.85], [5.32, 5.77, 30.77], [3.76, 6.21, 28.7], [5.32, 5.77, 26.45], [3.75, 6.22, 24.23], [5.29, 5.74, 22.04], [3.72, 6.17, 19.83], [7.26, 3.75, 30.77], [5.7, 4.2, 28.7], [7.26, 3.75, 26.45], [5.68, 4.2, 24.28], [7.23, 3.71, 22.17], [5.83, 4.0, 19.87], [2.6, 5.09, 30.77], [1.04, 5.54, 28.7], [2.6, 5.09, 26.45], [1.06, 5.57, 24.28], [2.58, 5.09, 22.01], [0.94, 5.74, 19.84], [4.54, 3.07, 30.77], [2.99, 3.52, 28.7], [4.54, 3.08, 26.45], [2.98, 3.53, 24.27], [4.51, 3.07, 22.05], [3.07, 3.59, 19.84], [6.48, 1.06, 30.77], [4.93, 1.51, 28.7], [6.48, 1.06, 26.45], [4.94, 1.51, 24.26], [6.48, 1.08, 22.02], [4.95, 1.4, 19.84], [-0.12, 4.42, 30.77], [-1.67, 4.87, 28.7], [-0.12, 4.42, 26.45], [-1.67, 4.87, 24.27], [-0.07, 4.41, 22.17], [-1.67, 4.88, 20.22], [1.82, 2.4, 30.77], [0.27, 2.85, 28.7], [1.82, 2.4, 26.45], [0.28, 2.83, 24.29], [1.84, 2.39, 22.05], [0.37, 3.05, 19.87], [3.76, 0.38, 30.77], [2.21, 0.83, 28.7], [3.76, 0.38, 26.45], [2.21, 0.82, 24.26], [3.77, 0.42, 22.05], [2.1, 0.87, 19.85], [0.66, 7.11, 30.77], [-0.9, 7.56, 28.7], [0.66, 7.11, 26.45], [-0.88, 7.58, 24.29], [0.64, 7.15, 22.03], [-1.13, 7.56, 19.87], [-0.9, 1.73, 30.77], [7.65, 2.18, 28.7], [-0.9, 1.73, 26.45], [7.67, 2.15, 24.28], [-0.87, 1.72, 22.04], [7.87, 2.18, 19.84], [-4.0, 8.46, 30.77], [9.59, 0.16, 28.7], [-4.0, 8.46, 26.45], [9.59, 0.15, 24.24], [-3.99, 8.45, 22.01], [9.65, 0.15, 19.83], [3.37, 7.78, 30.77], [1.82, 8.23, 28.7], [3.38, 7.78, 26.45], [1.83, 8.24, 24.23], [3.37, 7.79, 21.99], [1.81, 8.3, 19.83]], "relaxed_positions_A": [[5.05, 8.74, 7.63], [0.0, 1.94, 9.17], [1.68, 0.97, 11.58], [0.0, 0.0, 13.32], [1.68, 0.99, 15.05], [-0.05, 1.87, 17.49], [8.41, 2.91, 7.63], [-1.68, 4.86, 9.17], [-0.0, 3.89, 11.58], [-1.68, 2.92, 13.34], [-0.0, 3.89, 15.09], [-1.72, 4.85, 17.53], [6.73, 5.83, 7.63], [-3.36, 7.77, 9.17], [-1.68, 6.8, 11.58], [-3.36, 5.83, 13.33], [-1.69, 6.8, 15.09], [-3.39, 7.89, 17.5], [-1.68, 8.74, 7.63], [3.37, 1.94, 9.17], [5.05, 0.97, 11.58], [-1.69, 8.74, 13.33], [5.03, 0.96, 15.05], [3.38, 1.94, 17.54], [1.68, 2.91, 7.63], [1.68, 4.86, 9.17], [3.37, 3.89, 11.58], [1.68, 2.92, 13.32], [3.38, 3.87, 15.05], [1.78, 4.79, 17.49], [-0.0, 5.83, 7.63], [0.0, 7.77, 9.17], [1.68, 6.8, 11.58], [-0.01, 5.83, 13.34], [1.7, 6.79, 15.06], [0.1, 7.76, 17.49], [1.68, 8.74, 7.63], [6.73, 1.94, 9.17], [8.41, 0.97, 11.58], [1.68, 8.74, 13.32], [8.4, 0.96, 15.07], [6.64, 1.91, 17.5], [5.05, 2.91, 7.63], [5.05, 4.86, 9.17], [6.73, 3.89, 11.58], [5.06, 2.91, 13.32], [6.73, 3.89, 15.09], [5.0, 4.93, 17.48], [3.36, 5.83, 7.63], [3.37, 7.77, 9.17], [5.05, 6.8, 11.58], [3.37, 5.83, 13.32], [5.04, 6.81, 15.07], [3.35, 7.78, 17.54], [-2.05, 6.44, 30.72], [-3.61, 6.89, 28.65], [-2.05, 6.44, 26.4], [-3.62, 6.88, 24.27], [-2.04, 6.5, 22.06], [-3.69, 6.73, 19.89], [5.33, 5.77, 30.72], [3.77, 6.22, 28.65], [5.33, 5.77, 26.4], [3.77, 6.21, 24.25], [5.31, 5.77, 21.99], [3.76, 6.19, 19.84], [7.27, 3.75, 30.72], [5.72, 4.2, 28.65], [7.27, 3.75, 26.4], [5.71, 4.19, 24.28], [7.23, 3.76, 22.05], [5.83, 4.05, 19.86], [2.61, 5.1, 30.72], [1.06, 5.54, 28.65], [2.61, 5.1, 26.4], [1.07, 5.55, 24.27], [2.58, 5.09, 21.96], [0.99, 5.73, 19.86], [4.55, 3.08, 30.72], [3.0, 3.53, 28.65], [4.55, 3.08, 26.4], [3.0, 3.52, 24.27], [4.52, 3.09, 21.97], [3.06, 3.6, 19.82], [6.49, 1.06, 30.72], [4.94, 1.51, 28.65], [6.49, 1.06, 26.4], [4.95, 1.49, 24.26], [6.5, 1.11, 21.97], [4.97, 1.45, 19.82], [-0.11, 4.42, 30.72], [-1.66, 4.87, 28.65], [-0.11, 4.42, 26.4], [-1.66, 4.86, 24.26], [-0.07, 4.4, 22.06], [-1.63, 4.88, 20.11], [1.83, 2.4, 30.72], [0.28, 2.85, 28.65], [1.83, 2.41, 26.4], [0.28, 2.83, 24.28], [1.86, 2.39, 21.98], [0.38, 3.01, 19.86], [3.77, 0.39, 30.72], [2.22, 0.84, 28.65], [3.78, 0.39, 26.4], [2.22, 0.83, 24.27], [3.8, 0.44, 21.98], [2.14, 0.85, 19.82], [0.67, 7.11, 30.72], [-0.89, 7.56, 28.65], [0.67, 7.11, 26.4], [-0.87, 7.55, 24.28], [0.68, 7.14, 21.99], [-1.08, 7.57, 19.87], [-0.89, 1.73, 30.72], [7.66, 2.18, 28.65], [-0.89, 1.73, 26.4], [7.67, 2.16, 24.27], [-0.88, 1.73, 21.99], [7.85, 2.18, 19.86], [-3.99, 8.46, 30.72], [9.6, 0.16, 28.65], [-3.99, 8.46, 26.4], [9.6, 0.14, 24.25], [-3.97, 8.46, 21.97], [9.65, 0.17, 19.85], [3.39, 7.79, 30.72], [1.83, 8.23, 28.65], [3.39, 7.79, 26.4], [1.84, 8.23, 24.25], [3.38, 7.8, 21.96], [1.8, 8.29, 19.85]], "largest_force_eV_per_A": 0.055}, "run_times": ["structure search with the learned potential PET-MAD and D3 (132 atoms): 200 s on 16 vCPUs (AMD EPYC).", "r²SCAN+rVV10 relaxation of a slab in our DFT code, 3 runs (54 to 132 atoms): 24 to 841 s each on 16 vCPUs (AMD EPYC, Intel Xeon).", "r²SCAN+rVV10 single point of a slab in our DFT code (132 atoms): 286 s on 60 vCPUs (Intel Xeon).", "r²SCAN+rVV10 single point of a slab in our DFT code, 2 runs (54 to 78 atoms): 31 to 147 s each on 16 vCPUs (AMD EPYC, Intel Xeon)."]}